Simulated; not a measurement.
{"formula": "Pt4Ag2Au5", "space_group": "P-1", "property": "Bader charges", "method": {"name": "r²SCAN, with Bader's analysis of the density", "program": "our DFT code", "known_error": "In our tests on over 100 crystals, our DFT code's and VASP's mean charges of an element differed by 0.01 e in the median, and by about 0.3 e at most, in perchlorates, where our DFT code's match a calculation with all the electrons."}, "notes": ["A Bader charge is not an oxidation state: in a salt it's usually smaller, and in an alloy it also counts how the atoms share the space.", "Our own script averages the atoms' charges, and gives any maximum of the density on a bond between two like atoms of a non-metal or metalloid to those atoms.", "Electrons between the atoms, as in an electride, count as an atom's unless the density has a maximum there.", "The values leave out spin–orbit coupling."], "structure": {"cell": {"a": 4.893, "b": 5.037, "c": 7.551, "alpha": 90.36, "beta": 96.03, "gamma": 99.67}, "sites": [["Pt", "2i", 0.1847, 0.3645, 0.7394], ["Pt", "2i", 0.2701, 0.5415, 0.0857], ["Ag", "2i", 0.4563, 0.9068, 0.8169], ["Au", "1a", 0, 0, 0], ["Au", "2i", 0.0878, 0.1848, 0.3693], ["Au", "2i", 0.3618, 0.7215, 0.4451]], "relaxed_in": "r²SCAN", "starting_structure": "a calculated one from the Alexandria database"}, "values": {"mean_charges_e": {"Pt": -0.13, "Ag": 0.31, "Au": -0.02}, "mean_basin_volumes_Å3": {"Pt": 17.0, "Ag": 14.5, "Au": 17.0}}, "ground_state": {"method": "r²SCAN", "program": "our DFT code", "energy_above_hull_meV_per_atom": 21, "magnetic_order": "none"}, "run_times": {"this_property": ["Our DFT code, r²SCAN single point with Bader charges (11 atoms, 540 k-points): 20 s on 16 vCPUs (AMD EPYC)."]}}